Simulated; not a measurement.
{"formula": "NiPd4Au2", "space_group": "Cmmm", "property": "magnetocrystalline anisotropy and orbital moments", "method": {"name": "r²SCAN with spin–orbit coupling, in the projected form, by second variation, summed by tetrahedra", "program": "dft", "known_error": "On 20 ferromagnetic metals in our tests, given their measured structures and orders, it had the measured easy direction for 16 and the anisotropy constant within a factor of two for 10, but another order can reverse its sign. r²SCAN has no unique form for spins that can tilt. On 60 random magnets with small cells, in the DFT code but with smearing, older PAW data and coarser k-meshes, the spin–orbit part in its multicollinear form, which we trust less, differed from the projected form's by a median of 21%, and had the other sign for 6. In the projected form, second variation came within 10% of self-consistent runs for 56 of the 58 of those that had both."}, "notes": ["These values belong to the calculated collinear order, which may well not be the real one, and another order would have others.", "With so heavy an element, second variation can be a third off a self-consistent result.", "The anisotropy is for 0 K, and includes the dipolar energy. We haven't tested the orbital moments against measurements.", "An element's sites are numbered as they come in the structure.", "The remaining notes are on the crystal's structure and ground state.", "r²SCAN can give a metal moments that are too large, or that the real one lacks, and can choose the wrong order."], "caution": "The crystal's structure or ground state is in some doubt; see the notes after the results.", "structure": {"cell": {"a": 2.79, "b": 27.7, "c": 2.772}, "sites": [["Ni", "2a", 0, 0, 0], ["Pd", "4i", 0, 0.131, 0], ["Pd", "4j", 0, 0.4404, 0.5], ["Au", "4j", 0, 0.2944, 0.5]], "relaxed_in": "r²SCAN", "starting_structure": "a calculated one from the Alexandria database"}, "values": {"anisotropy_constant_MJ_per_m3": 0.066, "anisotropy_energy_meV_per_magnetic_atom": 0.044, "easy_axis": "a", "hard_axis": "b", "direction_is_clear_of_the_k_point_error": true, "orbital_moments_μB": {"spins along a": {"Ni": 0.066, "Pd1": 0.009, "Pd2": 0.037}, "spins along c": {"Ni": 0.066, "Pd1": 0.01, "Pd2": 0.036}}}, "ground_state": {"method": "r²SCAN", "program": "dft", "energy_above_hull_meV_per_atom": 45, "magnetic_order": "antiferromagnetic", "kind_of_order_is_decided_in_this_method": false}, "notes_on_the_results": {"notes": ["In the calculated order, spins are parallel out to 13.89 Å, and opposed in half of the Ni–Ni pairs at 13.92 Å and in none at 13.95 Å. The real crystal's pattern can be another.", "Spin–orbit coupling is added to the collinear state by second variation. In r²SCAN the spin moments within atomic spheres are Ni ±1.13, Pd1 ±0.09, Pd2 ±0.31 μB. The magnetic atoms are taken to be those of Ni.", "The easiest direction is a. Spins along c cost 0.044 meV per magnetic atom more, and along b, the hardest, 0.334. The barrier between the first two is K = 0.066 MJ/m³, to within about 0.020 from the k-points and how they are summed.", "In meV per magnetic atom, the energy along c less that along a is made of +0.0279 from spin–orbit coupling in second variation with smearing, +0.0164 from removing the smearing and −0.0001 from the dipolar fields between the atoms (without a sample's shape). Half the change in each element's spin–orbit energy is Ni −0.0097, Pd +0.0132, Au +0.0381. That splits what two elements cause together equally between them, and would add up to the first part if second order were exact. Here the shares add up to +0.0415, which is far from it, so they are at best a rough guide to which element causes the anisotropy.", "Orbital moments are means over a site's atoms, projected on orthogonalised (Löwdin) atomic orbitals, in second variation, and positive where parallel to the atom's spin.", "The dipolar part is summed over the spin density of the run without spin–orbit coupling. It leaves out each atom's field on itself, taking an atom to be all the points that lie nearest to it.", "In its projected form, r²SCAN sees the spin density only along the direction that is being tested, so a tilt of the spins away from that direction has no exchange field.", "By the DFT code's own check, the state without spin–orbit coupling may be unstable. No lower one was sought, and it could have another anisotropy.", "The finest k-mesh has 1,584 points. The directions' energies are summed on it by tetrahedra, which have no smearing but converge more slowly with the k-mesh. The density, the spin and orbital moments and the elements' shares have a Gaussian smearing of 0.1 eV. The PAW data and the cutoff, of 528 eV, are the defaults of the DFT code.", "The remaining notes are on the crystal's structure and ground state.", "The magnetic order is undecided, since the lowest states are too close to rank with confidence."]}, "run_times": {"this_property": ["r²SCAN single point (14 atoms, 198 k-points, spin-polarised): 24 s on 8 vCPUs (Intel Xeon).", "NumPy and SciPy, dipolar sum over the spin density: 3 s on 8 vCPUs (Intel Xeon).", "r²SCAN single point with force-theorem magnetic anisotropy, continued from the converged state, 2 runs (14 atoms, 198 k-points, spin-polarised): 1.9 min and 6.5 min (1,584-point k-mesh for the non-self-consistent bands) on 8 vCPUs (Intel Xeon).", "Together these used 70 vCPU-minutes."]}}